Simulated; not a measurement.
{"formula": "RuPdAs6", "space_group": "C2/m", "property": "Mössbauer parameters", "of": {"nucleus": "99Ru"}, "method": {"name": "r²SCAN", "program": "dft", "known_error": "In our tests its isomer shifts missed 11 measured ones by 0.06 mm/s on average, of a range of 1.9."}, "notes": ["The parameters are for atoms at rest. Velocities are for the γ ray of 89.4 keV. The coupling is eQVzz, for the excited level's tabulated quadrupole moment Q of +231 mb (Stone, IAEA, INDC(NDS)-0833, 2021).", "The isomer shift is against Ru metal, from the density at the nucleus by a straight line that is fitted to the measured shifts of 11 sites. Four of those are complex ions, which we calculated in salts of our own choice. We haven't compared this nucleus's calculated couplings with measured ones.", "Where the asymmetry is near 1, the signs and Vzz's axis say little."], "caution": "The crystal's structure or ground state is in some doubt; see the notes after the results.", "structure": {"cell": {"a": 12.101, "b": 8.556, "c": 8.555, "beta": 135.06}, "sites": [["Ru", "4e", 0.25, 0.25, 0], ["Pd", "4f", 0.25, 0.25, 0.5], ["As", "4i", 0.1441, 0, 0.5002], ["As", "4i", 0.1463, 0, 0.8044], ["As", "8j", 0.0051, 0.3495, 0.86], ["As", "8j", 0.1505, 0.3546, 0.6555]], "relaxed_in": "r²SCAN", "starting_structure": "a guess, made by putting other elements into another crystal's structure, and relaxing or resizing it with learned potentials"}, "values": {"sites": {"Ru": {"isomer_shift_mm_per_s": -0.33, "quadrupole_coupling_mm_per_s": -0.1, "Vzz_1e21_V_per_m2": -1.29, "asymmetry": 0.92, "Vzz_axis": "at 73° to its shortest bond (to As)"}}}, "ground_state": {"method": "r²SCAN", "program": "dft", "energy_above_hull_meV_per_atom": 0, "magnetic_order": "none"}, "notes_on_the_results": {"notes": ["By Löwdin's projections, Ru's d orbitals hold 7.46 electrons, and dxy + dx²−y² − (dxz + dyz)/2 − dz² is −0.07, with z along the axis of Vzz. These counts move charge from anions to cations, so they compare only between sites with like neighbours, and to about 0.03 electron. A positive imbalance makes Vzz more positive, but uneven p orbitals, which aren't counted, often outweigh it.", "The remaining notes are on the crystal's structure and ground state.", "The ground state's bands, in r²SCAN, touch or overlap only slightly, and that functional can close a real gap."]}, "run_times": {"this_property": ["r²SCAN single point with electric field gradients, 2 runs (16 atoms): 16 s (256 k-points) and 42 s (648 k-points) on 16 vCPUs.", "r²SCAN single point (16 atoms, 256 k-points): 28 s on 16 vCPUs (AMD EPYC).", "Together these used 23 vCPU-minutes."]}}